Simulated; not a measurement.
{"film": "amorphous Si₄O₅N₂", "guest": "Sn", "charge": "0", "method": "Plane-wave PAW DFT in our DFT code, at Γ, in fixed periodic cells with one added atom of the guest. Many starts were proposed by a learned potential, and r²SCAN found every structure here, with a cutoff of 330 eV, coarse grids and a held total spin. Energies are single points at those structures, with a free spin and the program's search for lower electronic states, in r²SCAN, r²SCAN+rVV10 and PBEsol at 570 eV, and in HSE06 and DD-PBE0 at 510 eV. (The cutoffs are smooth, and the program's warnings quote their upper ends, 10% higher.) Another method may prefer another site, spin or path than r²SCAN's. DD-PBE0 is PBE0 with 1/ε∞ of exact exchange, here 0.39. A full shell with a wide gap was tested for a magnetic state only in r²SCAN. There is no spin–orbit coupling, and no thermal or zero-point term. A cell's highest filled and lowest empty Kohn–Sham levels are given where they lie at the guest, shifted for its images, which can put them outside the gap.", "cells": "The film is modelled by 6 periodic cells, with no surface, which were chosen from 32 for a low energy, a wide gap and few dangling bonds. First learned NEP potentials quenched them from the melt at a median rate of about 4 K/ps and a chosen density, with springs against gas molecules, and the learned PET-MAD-S 1.6 annealed those. r²SCAN, in an earlier build of our DFT code, then aged each by keeping whichever of over 100 local disturbances lowered it, and r²SCAN+rVV10 relaxed it to zero stress. This record uses 2 of them.", "check_against_measurements": "This film and charge haven't been checked. In the method's main check, which it missed, singly charged ions' barriers in SiO₂ and As₂Se₃ were about a quarter too low. Six looser comparisons were from 56% too low to 31% too high, and four disputed or doubtful measurements were missed by factors of 2 to 9.", "known_errors": "Cells' barriers scatter by a median 21% of their mean. A missed chain leaves a barrier too high, and a missed site too low. Searched twice as hard from another seed, 11 barriers under 2.8 eV moved by a mean of 7% (37% at worst). Higher ones are usually too high: 11 moved by a mean of 12% (39% at worst), mostly downwards. The RPA, at r²SCAN's structures, differed from 113 full shells' barriers by a mean of 4%, and VASP's r²SCAN from 14 barriers by 1%. In cells four times as large, 9 barriers at charge +1 moved by a mean of 1.4%, and 3 other saddles weren't found again. Real films have rarer and deeper traps, and other defects, than a few small cells do.", "film_alone": {"atoms_in_a_cell": {"N": 20, "O": 50, "Si": 40}, "density_g_per_cm3": 2.5, "r²SCAN_permittivity_at_Γ_as_a_median_of_three_cells": {"static": 4.71, "optical": 2.55}, "gap_at_Γ_eV": {"r²SCAN": 4.7, "r²SCAN+rVV10": 4.6, "PBEsol": 4.09, "HSE06": 5.65, "DD-PBE0": 7.7}}, "definitions": "A cell's barrier is the highest top on the lowest chain of hops found that takes the guest from its lowest site to a site at least 10 Å away, and counts from the lowest site. The search, in r²SCAN, pulled the guest from the low sites in many directions, ran elastic bands between some of them, converged the saddles that mattered, and relaxed to both sides of each. The other methods were run only at the first site and r²SCAN's one or two highest tops, so they can miss their own highest. It's that atom's own barrier, with no field and no other defect. The charge is the whole cell's, and the barrier has no correction for its images. The film's strain energy is that of its atoms as they stand, with the guest taken away, over the untouched film. Its lasting change compares the last site with the first, each emptied and relaxed. Two of the film's atoms count as bonded up to 0.33 Å over their covalent radii's sum, unless both are Si, Ge, B or P and they share two or more N, O or C neighbours. A bond is listed as broken or made only if their distance also changes by over 0.5 Å, and a metal's contacts with metals, Si or Ge aren't listed.", "this_charge's_mean_energy_over_the_stablest_at_mid-gap_eV": {"r²SCAN": 0.0, "HSE06": 0.0}, "mean_barrier_eV": {"r²SCAN": 3.53, "r²SCAN+rVV10": 3.49, "PBEsol": 3.05, "HSE06": 3.55, "DD-PBE0": 3.75}, "methods_spread_percent_of_r²SCAN's": 20, "methods_agree_on_the_cells'_order": true, "rates": {"about": "log₁₀ of the rate a second of such a move, from each method's mean barrier, with an assumed prefactor of 10¹³ a second, no field, and the film and the charge unchanged. An error of 0.2 eV is 1.5 powers of ten at 400 °C.", "100 °C": {"r²SCAN": -34.7, "r²SCAN+rVV10": -34.1, "PBEsol": -28.2, "HSE06": -34.9, "DD-PBE0": -37.6, "r²SCAN's_slowest_and_fastest_cells": [-39.2, -30.1]}, "400 °C": {"r²SCAN": -13.4, "r²SCAN+rVV10": -13.1, "PBEsol": -9.8, "HSE06": -13.6, "DD-PBE0": -15.1, "r²SCAN's_slowest_and_fastest_cells": [-15.9, -10.9]}}, "by_cell": {"cell 1": {"search": "7 paths that a learned potential proposed, 416 pulls (48 of them drawing together atoms of the film that had lost a bond) and 15 bands met 90 sites and 28 converged saddles, in 12,670 force calls, of which the last 7,279 gained little or nothing.", "barrier_eV": {"r²SCAN": 3.19, "r²SCAN+rVV10": 3.16, "PBEsol": 2.69, "HSE06": 3.21, "DD-PBE0": 3.4}, "r²SCAN": {"lowest_site": {"film's_bonds_changed": {"broken": {"Si–N": 1}}, "neighbours_Å": "N 2.10, Si 2.65", "guest's_Bader_charge_e": 0.96, "cell's_moment_μB": 0, "highest_filled_level": {"over_the_film's_valence_edge_eV": 1.44, "share_on_the_guest": 0.37}, "lowest_empty_level": {"over_the_film's_valence_edge_eV": 3.69, "share_on_the_guest": 0.62}, "film's_strain_energy_eV": 3.73, "atoms_within_3.6_Å_of_the_guest_xyz": "N -1.38 1.08 1.16; Si -2.31 -1.17 -0.59; O -0.55 -0.76 2.94; Si -1.45 0.55 2.78; O 2.14 -0.58 -2.39; Si -3.08 0.85 1.14; N -0.53 -0.11 -3.37; O -3.49 -0.07 -0.14; O 1.43 1.68 2.79; O -2.62 -2.42 0.44; O 0.41 -2.97 1.99"}, "highest_top": {"distance_from_the_lowest_site_Å": 10.1, "film's_bonds_changed_since_then": {"broken": {"Si–N": 1, "Si–O": 2}, "made": {"Si–N": 2, "Si–O": 1}}, "neighbours_Å": "O 2.00, O 2.58, O 2.61", "guest's_Bader_charge_e": 1.46, "cell's_moment_μB": 0, "highest_filled_level": {"over_the_film's_valence_edge_eV": 2.0, "share_on_the_guest": 0.02}, "lowest_empty_level": {"over_the_film's_valence_edge_eV": 3.74, "share_on_the_guest": 0.59}, "film's_strain_energy_eV": 6.23, "atoms_within_3.6_Å_of_the_guest_xyz": "O -0.93 1.71 0.47; O -0.81 -1.40 -2.01; O 1.47 -1.83 1.14; O 0.70 0.69 -2.48; O -0.84 0.07 2.62; N 1.85 -1.45 -1.50; Si -1.02 1.63 2.07; Si 0.65 -0.97 -2.60; Si 1.33 -2.75 -0.34; O -3.07 -0.31 -1.47; O 0.29 2.39 2.61"}, "hops": [{"top_eV": 2.09, "neighbours_at_the_top_Å": "O 2.62, N 2.63", "next_site_eV": 1.9, "neighbours_there_Å": "O 2.27, Si 2.61", "guest_moves_Å": 3.7, "film's_largest_move_Å": 1.8, "lesser_sites_passed": 1}, {"top_eV": 1.85, "neighbours_at_the_top_Å": "O 2.58", "next_site_eV": 1.75, "neighbours_there_Å": "O 2.32, Si 2.64, N 2.68", "guest_moves_Å": 2.1, "film's_largest_move_Å": 0.4, "lesser_sites_passed": 1}, {"top_eV": 1.91, "neighbours_at_the_top_Å": "Si 2.62", "next_site_eV": 1.49, "neighbours_there_Å": "N 2.21, Si 2.57", "guest_moves_Å": 1.8, "film's_largest_move_Å": 0.4}, {"top_eV": 2.43, "neighbours_at_the_top_Å": "none (the nearest is O at 2.65)", "next_site_eV": 1.34, "neighbours_there_Å": "O 2.58, Si 2.71", "guest_moves_Å": 1.9, "film's_largest_move_Å": 1.0, "lesser_sites_passed": 1}, {"top_eV": 2.42, "neighbours_at_the_top_Å": "O 2.35, O 2.37, Si 2.50", "next_site_eV": 1.38, "neighbours_there_Å": "O 2.11, O 2.41, O 2.56, Si 2.73", "guest_moves_Å": 1.6, "film's_largest_move_Å": 1.7}, {"top_eV": 3.19, "neighbours_at_the_top_Å": "O 2.00, O 2.58, O 2.61", "next_site_eV": 0.92, "neighbours_there_Å": "O 2.05, O 2.39, N 2.51", "guest_moves_Å": 3.6, "film's_largest_move_Å": 0.5}], "film's_bonds_changed_at_the_end": {"broken": {"Si–N": 1, "Si–O": 2}, "made": {"Si–N": 1, "Si–O": 1}}, "lasting_change_in_the_film_eV": 3.68}}, "cell 2": {"search": "4 paths that a learned potential proposed, 329 pulls (23 of them drawing together atoms of the film that had lost a bond) and 23 bands met 79 sites and 28 converged saddles, in 10,911 force calls, of which the last 7,326 gained little or nothing.", "barrier_eV": {"r²SCAN": 3.87, "r²SCAN+rVV10": 3.83, "PBEsol": 3.41, "HSE06": 3.89, "DD-PBE0": 4.09}, "r²SCAN": {"lowest_site": {"film's_bonds_changed": {"broken": {"Si–N": 1}}, "neighbours_Å": "N 2.11, Si 2.57, Si 2.96", "guest's_Bader_charge_e": 0.9, "cell's_moment_μB": 0, "highest_filled_level": {"over_the_film's_valence_edge_eV": 0.4, "share_on_the_guest": 0.28}, "lowest_empty_level": {"over_the_film's_valence_edge_eV": 2.8, "share_on_the_guest": 0.55}, "film's_strain_energy_eV": 3.65, "atoms_within_3.6_Å_of_the_guest_xyz": "N -1.51 0.63 -1.34; Si 1.16 2.27 0.26; O 2.58 -0.48 0.64; Si -0.08 -2.67 1.26; O -2.82 -0.95 0.31; O 1.77 1.80 1.69; Si -2.70 -0.59 -1.27; O -1.25 -2.81 0.04; O 2.15 -1.80 -1.44; Si 2.75 0.55 1.90; Si -1.60 1.91 -2.46; O -1.00 -0.12 3.38"}, "highest_top": {"distance_from_the_lowest_site_Å": 6.3, "film's_bonds_changed_since_then": {"broken": {"Si–N": 1}, "made": {"Si–N": 1}}, "neighbours_Å": "O 2.25, Si 2.49, O 2.54", "guest's_Bader_charge_e": 0.88, "cell's_moment_μB": 0, "highest_filled_level": {"over_the_film's_valence_edge_eV": 1.96, "share_on_the_guest": 0.34}, "lowest_empty_level": {"over_the_film's_valence_edge_eV": 3.47, "share_on_the_guest": 0.57}, "film's_strain_energy_eV": 3.37, "atoms_within_3.6_Å_of_the_guest_xyz": "O -0.56 -1.50 -1.58; Si -0.61 -1.53 1.86; O 0.04 1.77 1.83; O -2.18 -1.15 1.23; O 1.54 2.34 -0.55; N 0.39 -2.96 0.39; Si -0.75 -0.53 -2.89; Si 0.87 2.82 0.86; O 3.09 0.55 0.26; O -1.94 0.48 -2.45; O -0.38 -0.48 3.17; Si 0.15 -2.99 -1.24; O 0.55 0.31 -3.30; Si -0.73 1.06 3.13; Si 2.93 1.61 -0.98; O 2.19 -1.84 1.99"}, "hops": [{"top_eV": 2.86, "neighbours_at_the_top_Å": "N 1.92, Si 2.56, Si 2.56", "next_site_eV": 0.42, "neighbours_there_Å": "N 2.14, Si 2.54, O 2.61", "guest_moves_Å": 0.7, "film's_largest_move_Å": 1.7}, {"top_eV": 1.75, "neighbours_at_the_top_Å": "N 2.13, Si 2.46", "next_site_eV": 1.41, "neighbours_there_Å": "N 2.26, Si 2.52, O 2.58", "guest_moves_Å": 2.4, "film's_largest_move_Å": 0.5}, {"top_eV": 3.6, "neighbours_at_the_top_Å": "N 2.44, O 2.50, O 2.54, O 2.60", "next_site_eV": 2.93, "neighbours_there_Å": "N 2.36, O 2.37, O 2.50, Si 2.51", "guest_moves_Å": 2.4, "film's_largest_move_Å": 1.2}, {"top_eV": 3.87, "neighbours_at_the_top_Å": "O 2.25, Si 2.49, O 2.54", "next_site_eV": 1.61, "neighbours_there_Å": "O 2.01, O 2.56, Si 2.71", "guest_moves_Å": 3.0, "film's_largest_move_Å": 1.5}, {"top_eV": 3.08, "neighbours_at_the_top_Å": "O 2.27", "next_site_eV": 1.84, "neighbours_there_Å": "O 2.04, O 2.52, Si 2.62", "guest_moves_Å": 1.1, "film's_largest_move_Å": 2.2, "lesser_sites_passed": 1}, {"top_eV": 3.16, "neighbours_at_the_top_Å": "N 2.51, O 2.54", "next_site_eV": 3.03, "neighbours_there_Å": "N 2.39, O 2.60, Si 2.65", "guest_moves_Å": 1.2, "film's_largest_move_Å": 0.7}], "film's_bonds_changed_at_the_end": {"made": {"Si–N": 1}}, "lasting_change_in_the_film_eV": 0.0}}}, "doubts": ["Some of these results are doubtful; see the notes after them."], "notes_on_the_results": {"doubts": ["In cell 1 the guest leaves the film damaged, so a lower way probably exists, which may be a collective one."]}, "run_times": ["further relaxations at one charge, in r²SCAN at the searches' cutoff, in our DFT code, 2 runs (111 atoms): 995 to 2,233 s each on 8 vCPUs (AMD EPYC, Intel Xeon).", "a stretch of the search for hops, in r²SCAN at the searches' cutoff, in our DFT code, 7 runs (111 atoms): 284 to 7,544 s each on 16 vCPUs (AMD EPYC, AMD EPYC 9755, Intel Xeon, Intel Xeon 6975P-C).", "searches for saddles and their ends with a learned potential, and not DFT, 4 runs (111 atoms): 252 to 348 s each on one shared H100.", "saddles from proposed paths, in r²SCAN at the searches' cutoff, in our DFT code, 2 runs (111 atoms): 4,076 to 4,751 s each on 8 vCPUs (Intel Xeon).", "bands that could complete a lower chain, in r²SCAN at the searches' cutoff, in our DFT code, 2 runs (111 atoms): 44 to 65 s each on one H100.", "single points in r²SCAN, with the search for lower states, in our DFT code, 7 runs (110 to 111 atoms): 90 to 1,111 s each on 8 vCPUs (AMD EPYC 9755, Intel Xeon).", "single points in r²SCAN, then r²SCAN+rVV10, then PBEsol, with the search for lower states, in our DFT code, 4 runs (111 atoms): 141 to 175 s each on 8 vCPUs (AMD EPYC, AMD EPYC 9755).", "single points in HSE06, then DD-PBE0, with the search for lower states, in our DFT code, 4 runs (111 atoms): 26 to 39 s each on one H100.", "relaxations of the film with the guest taken out, in r²SCAN at the searches' cutoff, in our DFT code, 2 runs (110 atoms): 168 to 206 s each on 4 vCPUs (AMD EPYC 9755)."]}